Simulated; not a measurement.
{"formula": "K2ZnBr4", "space_group": "P2_1", "property": "Raman spectrum", "method": {"name": "harmonic modes at Γ, from force constants by displacements in r²SCAN+rVV10, and Born charges and Raman tensors by perturbation theory in r²SCAN, with Placzek's formula for a powder's areas at 532 nm and 300 K, off resonance", "program": "The DFT code, with our own scripts for the modes, their symmetries and their areas", "known_error": "In our tests on 40 insulators, half of 110 measured Raman lines were met within 1.4%, and nine in ten within 7%; the line of largest area was the one that is measured strongest in 8 of 10 crystals (whose spectra we took from memory), and no efficiency was set against a measured one."}, "notes": ["Strongest means of largest area. Widths aren't calculated, and a narrow line may stand taller.", "Only a few kinds of bond are examined in naming a mode's motion, so it may also stretch others.", "The remaining notes are on the crystal's structure and ground state.", "The gap of a halide in r²SCAN+rVV10 is typically 25 to 35% too narrow, by our tests."], "caution": "Some of these results are doubtful; see the notes after them.", "structure": {"cell": {"a": 7.167, "b": 7.399, "c": 8.934, "beta": 108.71}, "sites": [["K", "2a", 0.2124, 0, 0.05], ["K", "2a", 0.2704, -0.0021, 0.571], ["Zn", "2a", 0.2189, 0.5308, 0.7961], ["Br", "2a", 0.0181, 0.2634, 0.7427], ["Br", "2a", 0.0241, 0.2702, 0.2703], ["Br", "2a", 0.4006, 0.5582, 0.073], ["Br", "2a", 0.419, 0.5506, 0.6272]], "relaxed_in": "r²SCAN+rVV10", "starting_structure": "a measured one from the Crystallography Open Database"}, "values": {"lines_allowed_by_symmetry": 39, "strongest_line_cm-1": 179, "strongest_line_percent_of_area": 36, "strongest_line_efficiency_1e-9_per_cm_per_sr": 99, "total_efficiency_1e-9_per_cm_per_sr": 270, "lines": [{"frequency_cm-1": 34, "symmetry": "A", "area_percent_of_strongest": null, "kinetic_energy_and_motion": "Br 80%, K 19%; turns ZnBr₄ groups"}, {"frequency_cm-1": 37, "symmetry": "B", "area_percent_of_strongest": null, "kinetic_energy_and_motion": "Br 81%, Zn 16%; shifts ZnBr₄ groups"}, {"frequency_cm-1": 39, "symmetry": "A", "area_percent_of_strongest": null, "kinetic_energy_and_motion": "Br 71%, K 17%"}, {"frequency_cm-1": 40, "symmetry": "B", "area_percent_of_strongest": null, "kinetic_energy_and_motion": "Br 84%; turns ZnBr₄ groups"}, {"frequency_cm-1": 42, "symmetry": "A", "area_percent_of_strongest": null, "kinetic_energy_and_motion": "Br 95%; turns ZnBr₄ groups"}, {"frequency_cm-1": 47, "symmetry": "A", "area_percent_of_strongest": null, "kinetic_energy_and_motion": "Br 70%, Zn 21%; shifts ZnBr₄ groups"}, {"frequency_cm-1": 53, "symmetry": "A", "area_percent_of_strongest": 2, "kinetic_energy_and_motion": "Br 78%"}, {"frequency_cm-1": 55, "symmetry": "B", "area_percent_of_strongest": 22, "kinetic_energy_and_motion": "Br 62%, K 35%"}, {"frequency_cm-1": 58, "symmetry": "B", "area_percent_of_strongest": 3, "kinetic_energy_and_motion": "Br 92%; turns ZnBr₄ groups"}, {"frequency_cm-1": 64, "symmetry": "B", "area_percent_of_strongest": 5, "kinetic_energy_and_motion": "Br 92%; turns ZnBr₄ groups"}, {"frequency_cm-1": 68, "symmetry": "A", "area_percent_of_strongest": 6, "kinetic_energy_and_motion": "Br 90%; bends ZnBr₄ groups"}, {"frequency_cm-1": 71, "symmetry": "A", "area_percent_of_strongest": 14, "kinetic_energy_and_motion": "Br 81%, K 16%; bends ZnBr₄ groups"}, {"frequency_cm-1": 73, "symmetry": "B", "area_percent_of_strongest": 3, "kinetic_energy_and_motion": "Br 68%, K 25%; bends ZnBr₄ groups"}, {"frequency_cm-1": 78, "symmetry": "A", "area_percent_of_strongest": 3, "kinetic_energy_and_motion": "Br 61%, Zn 23%, K 16%; bends ZnBr₄ groups"}, {"frequency_cm-1": 80, "symmetry": "A", "area_percent_of_strongest": 3, "kinetic_energy_and_motion": "K 76%, Br 23%"}, {"frequency_cm-1": 82, "symmetry": "B", "area_percent_of_strongest": 9, "kinetic_energy_and_motion": "Br 71%; bends ZnBr₄ groups"}, {"frequency_cm-1": 83, "symmetry": "A", "area_percent_of_strongest": 21, "kinetic_energy_and_motion": "Br 46%, K 44%"}, {"frequency_cm-1": 87, "symmetry": "B", "area_percent_of_strongest": "<1", "kinetic_energy_and_motion": "Br 64%, K 21%; bends ZnBr₄ groups"}, {"frequency_cm-1": 92, "symmetry": "B", "area_percent_of_strongest": 3, "kinetic_energy_and_motion": "K 56%, Br 32%"}, {"frequency_cm-1": 98, "symmetry": "B", "area_percent_of_strongest": 3, "kinetic_energy_and_motion": "K 66%, Br 26%"}, {"frequency_cm-1": 99, "symmetry": "A", "area_percent_of_strongest": 9, "kinetic_energy_and_motion": "K 49%, Br 48%"}, {"frequency_cm-1": 102, "symmetry": "A", "area_percent_of_strongest": 17, "kinetic_energy_and_motion": "Br 59%, K 39%"}, {"frequency_cm-1": 103, "symmetry": "B", "area_percent_of_strongest": 10, "kinetic_energy_and_motion": "K 58%, Br 42%"}, {"frequency_cm-1": 107, "symmetry": "A", "area_percent_of_strongest": 6, "kinetic_energy_and_motion": "K 59%, Br 34%"}, {"frequency_cm-1": 109, "symmetry": "B", "area_percent_of_strongest": 1, "kinetic_energy_and_motion": "Br 54%, K 41%; bends ZnBr₄ groups"}, {"frequency_cm-1": 113, "symmetry": "A", "area_percent_of_strongest": 6, "kinetic_energy_and_motion": "K 77%, Br 19%"}, {"frequency_cm-1": 116, "symmetry": "B", "area_percent_of_strongest": "<1", "kinetic_energy_and_motion": "K 58%, Br 39%"}, {"frequency_cm-1": 119, "symmetry": "B", "area_percent_of_strongest": "<1", "kinetic_energy_and_motion": "K 81%, Br 16%"}, {"frequency_cm-1": 120, "symmetry": "A", "area_percent_of_strongest": 7, "kinetic_energy_and_motion": "K 72%, Br 26%"}, {"frequency_cm-1": 141, "symmetry": "A", "area_percent_of_strongest": 13, "kinetic_energy_and_motion": "K 70%, Br 28%"}, {"frequency_cm-1": 144, "symmetry": "B", "area_percent_of_strongest": "<1", "kinetic_energy_and_motion": "K 80%, Br 20%"}, {"frequency_cm-1": 179, "symmetry": "A", "area_percent_of_strongest": 100, "kinetic_energy_and_motion": "Br 98%; stretches Zn–Br symmetrically"}, {"frequency_cm-1": 181, "symmetry": "B", "area_percent_of_strongest": "<1", "kinetic_energy_and_motion": "Br 97%; stretches Zn–Br symmetrically"}, {"frequency_cm-1": 204, "symmetry": "A", "area_percent_of_strongest": "<1", "kinetic_energy_and_motion": "Zn 57%, Br 43%; stretches Zn–Br antisymmetrically"}, {"frequency_cm-1": 206, "symmetry": "B", "area_percent_of_strongest": "<1", "kinetic_energy_and_motion": "Zn 56%, Br 42%; stretches Zn–Br antisymmetrically"}, {"frequency_cm-1": 219, "symmetry": "A", "area_percent_of_strongest": 2, "kinetic_energy_and_motion": "Zn 59%, Br 41%; stretches Zn–Br antisymmetrically"}, {"frequency_cm-1": 221, "symmetry": "B", "area_percent_of_strongest": "<1", "kinetic_energy_and_motion": "Zn 60%, Br 39%; stretches Zn–Br antisymmetrically"}, {"frequency_cm-1": 226, "symmetry": "A", "area_percent_of_strongest": 5, "kinetic_energy_and_motion": "Zn 59%, Br 40%; stretches Zn–Br antisymmetrically"}, {"frequency_cm-1": 227, "symmetry": "B", "area_percent_of_strongest": "<1", "kinetic_energy_and_motion": "Zn 57%, Br 42%; stretches Zn–Br antisymmetrically"}], "optical_modes_by_where_symmetry_allows_them": {"Raman and infrared": "20A + 19B"}, "mean_electronic_permittivity": 2.8}, "ground_state": {"method": "r²SCAN+rVV10", "program": "dft", "energy_above_hull_meV_per_atom": 0, "magnetic_order": "none"}, "notes_on_the_results": {"notes": ["Its lines under 50 cm⁻¹ aren't counted among the strongest, in the shares or in the efficiencies. They lie close to the laser's own line, and their areas go nearly as the inverse square of an unsure frequency. As calculated, and in percent of the strongest line above 50 cm⁻¹, those areas are 9 at 34, 6 at 37, 8 at 39, 8 at 40, 4 at 42 and 7 at 47 cm⁻¹.", "In the vibration at 179 cm⁻¹, with the largest move of an atom taken as 0.1 Å, the first-order changes of length include +0.06 to +0.12 Å for Zn–Br (2.40 to 2.42 Å long, and changing most at 2.41) and −0.11 to +0.03 Å for K–Br (3.25 to 3.52 Å long, and changing most at 3.33).", "For the three strongest lines above 50 cm⁻¹, the sites with at least 15% of the kinetic energy are: Br3 (33%), Br4 (26%), Br1 (20%) and Br2 (19%) in the A line at 179 cm⁻¹; Br4 (22%), K1 (20%), Br2 (20%) and K2 (15%) in the B line at 55 cm⁻¹; K2 (40%) and Br2 (19%) in the A line at 83 cm⁻¹. An element's sites are numbered in the structure's order.", "Polar modes are given at their transverse frequencies, with only the Raman area that is scattered within about 15 cm⁻¹ of those. Their longitudinal and oblique waves scatter at other frequencies, up to 240 cm⁻¹, and are left out of the lines, the total and the shares.", "In its harmonic spectrum, by frozen waves, a mode at Γ or on the zone's boundary is too soft, beside the calculation's noise, to be sure of its frequency or that it's real."]}, "run_times": {"this_property": ["r²SCAN+rVV10 finite-difference Γ-point phonons with their ground state (14 atoms, 24 k-points): 2.2 min on 16 vCPUs (AMD EPYC).", "r²SCAN DFPT permittivity and Born charges with their ground state (14 atoms, 24 k-points, further k-points of its own for the field's response): 23 s on 16 vCPUs (AMD EPYC).", "r²SCAN DFPT Raman tensors and χ⁽²⁾ with their ground state (14 atoms, 18 k-points, 48-point k-mesh for the density and further k-points of its own for the field's response): 1.9 min on 16 vCPUs (AMD EPYC).", "Together these used 72 vCPU-minutes."]}}